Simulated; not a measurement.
{"formula": "Ag2UBr6", "space_group": "R-3", "property": "Bader charges", "method": {"name": "r²SCAN+U (U = 1 eV on uranium), with Bader's analysis of the density", "program": "our DFT code", "known_error": "In our tests on over 100 crystals, our DFT code's and VASP's mean charges of an element differed by 0.01 e in the median, and by about 0.3 e at most, in perchlorates, where our DFT code's match a calculation with all the electrons."}, "notes": ["A Bader charge is not an oxidation state: in a salt it's usually smaller, and in an alloy it also counts how the atoms share the space.", "Our own script averages the atoms' charges, and gives any maximum of the density on a bond between two like atoms of a non-metal or metalloid to those atoms.", "The values leave out spin–orbit coupling.", "The remaining notes are on the crystal's structure and ground state.", "The ground state's moments on uranium are the spins alone, without the orbital moments that spin–orbit coupling brings. The real moments on uranium, and their order, may be quite different, or they may vanish.", "In our tests on UO₂, CeO₂ and CeF₃, the gap in r²SCAN+U was about 1 to 3 eV too narrow (against the measured gaps in Chen and Kaltsoyannis, J. Phys. Chem. C 126, 11426, 2022; Lukens et al., Chemical Science, 2023; and Itoh et al., Journal of Luminescence, 2009).", "With spin–orbit coupling a gap in r²SCAN+U is usually too narrow, so it needn't be nearer the real one than the gap without.", "r²SCAN+U can choose the wrong magnetic order, or give one to a crystal that really has none."], "caution": "The crystal's structure or ground state is in some doubt; see the notes after the results.", "values": {"mean_charges_e": {"Ag": 0.55, "U": 2.24, "Br": -0.55}, "mean_basin_volumes_Å3": {"Ag": 20.5, "U": 20.1, "Br": 36.7}}, "structure": {"cell": {"a": 7.057, "c": 19.831}, "sites": [["Ag", "6c", 0, 0, 0.1829], ["U", "3a", 0, 0, 0], ["Br", "18f", 0.0145, 0.3254, 0.0843]], "relaxed_in": "r²SCAN+U (U = 1 eV on uranium)", "starting_structure": "a calculated one from the Alexandria database"}, "ground_state": {"method": "r²SCAN+U", "program": "our DFT code", "energy_above_hull_meV_per_atom": 2, "magnetic_order": "ferromagnetic", "kind_of_order_is_decided_in_this_method": false}, "notes_on_the_results": {"notes": ["The remaining notes are on the crystal's structure and ground state.", "The magnetic order is undecided, since the lowest states are too close to rank with confidence. The spins lie 7.1 Å or more apart and hardly couple, so they would be paramagnetic at all but the lowest temperatures.", "The gap depends on the order: in r²SCAN+U and on the same k-points, another state, with opposed spins and no net moment, has a gap that is 0.05 eV wider."]}, "run_times": {"this_property": ["Our DFT code, r²SCAN+U single point with Bader charges (9 atoms, 200 k-points, spin-polarised): 36 s on 16 vCPUs (Intel Xeon)."]}}